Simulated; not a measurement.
{"formula": "Ti2VZn2", "space_group": "C2/m", "property": "altermagnetism and spin splitting", "method": {"name": "r²SCAN", "program": "dft", "known_error": "Its classing of a given order agreed with a second analysis for all 137 antiferromagnets in our tests, so it is as sure as the calculated order and structure."}, "notes": ["The remaining notes are on the crystal's structure and ground state.", "r²SCAN can give a metal moments that are too large, or that the real one lacks, and can choose the wrong order."], "values": {"is_altermagnet": false, "largest_spin_moment_within_a_sphere_μB": 1.55}, "structure": {"cell": {"a": 12.762, "b": 4.382, "c": 2.766, "beta": 101.56}, "sites": [["Ti", "4i", 0.4, 0, 0.1878], ["V", "2a", 0, 0, 0], ["Zn", "4i", 0.1968, 0, 0.4879]], "relaxed_in": "r²SCAN", "starting_structure": "a calculated one from the Alexandria database"}, "ground_state": {"method": "r²SCAN", "program": "dft", "energy_above_hull_meV_per_atom": 70, "magnetic_order": "antiferromagnetic"}, "notes_on_the_results": {"notes": ["In the calculated order, spins are opposed in all of the V–V pairs at 2.77 Å. The real crystal's pattern can be another.", "It isn't an altermagnet, since a translation takes one spin's atoms to the other's, which makes the two spins' bands the same at every k-point. None of the orders that were searched is one."]}}